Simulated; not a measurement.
{"title": "A matched pair for the selective deposition of Mo: MoCl₅, with BuPO₃H₂ as the inhibitor, on Mo(110) and on SiO₂", "precursor": "MoCl₅ [molybdenum pentachloride]", "inhibitor": "BuPO₃H₂ [butylphosphonic acid]", "co-reactant": "H₂ [hydrogen]", "series": ["Selective deposition: MoCl₅ [molybdenum pentachloride], after BuPO₃H₂ [butylphosphonic acid], on two surfaces. The first is each member in turn, and the second is amorphous SiO₂ with 4.1 OH per nm²", "Selective deposition: each precursor, after BuPO₃H₂ [butylphosphonic acid], on two surfaces. The first is bare Mo(110), and the second is amorphous SiO₂ with 4.1 OH per nm²", "Selective deposition: MoCl₅ [molybdenum pentachloride], after each inhibitor, on two surfaces. The first is bare Mo(110), and the second is amorphous SiO₂ with 4.1 OH per nm²", "Selective deposition: MoCl₅ [molybdenum pentachloride], after BuPO₃H₂ [butylphosphonic acid], on two surfaces. The first is bare Mo(110), and the second is each member in turn"], "method": "Plane-wave PAW DFT, on periodic slabs. Learned potentials quenched any glass and proposed the poses and paths, and r²SCAN+rVV10 refined the lowest, so it gives the structures, bond lengths and charges. The other functionals' energies are single points on those structures, with hybrids only where the slab has a gap. A lower pose or path may exist, and only a few sorts of first reaction were searched. On a layer those were up to three sorts at what is left of the surface, and one attack on the inhibitor.", "known_errors": "Such calculations failed our test of whether they predict a measured selectivity. A kinetic rule, which we fixed beforehand, turned their energies into a call of growth on one surface, on the other, or with no selectivity. It was right for 22 of 50 published cases (44%), where always saying “no selectivity” is right for 25. Of the 25 selective cases it got 6 and had 3 backwards, and it called 9 of the other 25 selective. Where all the functionals agreed it was right for 19 of 38. On 24 further cases it got 11, as does that same guess. This tests the slabs, the energies and that rule together, and says nothing of any one energy's accuracy. The simpler comparisons of rates that are given here weren't tested themselves, and neither they nor the methods' agreement should be read as a forecast of whether or where a film grows. Each surface is one small, ideal patch, which is taken to stay as it is. A rate is that of the most reactive site that was found, however scarce, so a face with few such sites can seem as reactive as one with many. Steps, grain boundaries, dirt, later reactions, the precursor's decomposition in the gas and the growth of nuclei are left out, so a ratio of first steps' rates isn't a film's selectivity. This method's transition states missed our check against measurements: r²SCAN+rVV10 put 18 of 19, mostly of small molecules on silicon and metals, lower against the gas than experiments do, and was off by 0.38 eV on average (76% of their mean size, or 3.7 decades in a rate at 250 °C), and rev-vdW-DF2 by 0.30 eV (59%). A second check judged r²SCAN+rVV10's mean errors by pass marks that we fixed beforehand. Its measurements are mostly of small molecules, and its desorptions mostly of weakly bound ones, near 200 K. The 55 free-energy barriers to desorption from metals were 22% off, mostly too high, which passes, but is no better than guessing one value for all (rev-vdW-DF2 was 30% off, mostly too low, and misses). Without Au and Ag r²SCAN+rVV10's error is 32%, which would miss. The 31 on bare oxides and graphite were 18% off, which passes (rev-vdW-DF2 was 29% off, and misses). The 20 prefactors of desorption were 1.5 decades off, mostly too high, which only just passes, but is no better than guessing one value for all. The 16 free-energy barriers to a first reaction on metals were 26% off, mostly too low, which misses (rev-vdW-DF2 was 26% off, mostly too low, and misses). The 14 free-energy barriers to a layer's decomposition on metals were 51% off, mostly too high, which misses, and is no better than guessing one value for all (rev-vdW-DF2 was 50% off, and misses). The worst was four times too high, in a perfect layer that left its fragments no free site, and 3 more layers gave no value. The 10 chances that a precursor reacts at a collision were 4.2 decades off, too high in 8, which misses, and is no better than guessing one value for all (rev-vdW-DF2 was 4.0 decades off, too high in 8, and misses). About half of those references are our estimates from the dose that saturates a face, whereas the calculation is for its best site. The 12 chances that H₂ or CH₄ reacts at a collision with a metal were 1.6 decades off, too high in 12, which passes (rev-vdW-DF2 was 1.0 decades off, too high in 10, and passes). The 43 full layers' densities were 27% off, which misses. On metals the outcome was right for 42 of 43 molecules that react on heating, and 18 of 27 that leave whole, which misses. Another 5 of its slowest cases hadn't ended. No rate was checked for a precursor of Mo, Ru or Hf, on a native oxide, or for any precursor on a layer. The SiO₂ slab isn't in its lowest form. The values here count from the slab as it was prepared, unless they say otherwise.", "definitions": "Energies are electronic ones, in eV, with no zero-point term. A binding energy, a top and a reaction energy count from the surface and the molecule apart, and are negative where they lie lower. A reaction's top is its highest saddle, or what stands in for one, and its products may lie higher still. Its barrier is that top above the whole molecule's bound state, as it's given. No barrier was searched between that state and the gas or a path's start, so the desorption barrier is taken as the binding's size. A reaction's values are those of the site where its path was followed, and its product may lie lower at another. A table of the fastest reaction's rates takes each method's own fastest at each temperature. But on a layer each reaction's way in from the gas was followed too, and gives the top where it's the harder step. A layer's loss counts from the intact layer, with any co-reactant apart. It's that of one of the better-held molecules, so a weaker one may go sooner, and the last ones later. A method that has no value for it is given r²SCAN+rVV10's in the fates. Those and the uptakes are a freshly dosed layer's, before any co-reactant. A star marks what is bound to the surface, and ·H a molecule or ligand that has taken up a hydrogen.", "rates": {"about": "Rates are by transition-state theory, from each named method's energies on r²SCAN+rVV10's structures, with a value for each temperature. The spread is the range of the methods' logarithms. rev-vdW-DF2 and optB88-vdW are close kin, so their agreement shows little. Gases are ideal, with their translation, rigid rotation, symmetry number and spin. Calculated vibrations are r²SCAN+rVV10's harmonic ones, of the whole molecule and of the surface's light atoms that it engages. A small imaginary one counts as real, and any under 50 cm⁻¹ is raised to that. Vibrations from the clean face are r²SCAN+rVV10's harmonic ones for the same sort of state without the inhibitor, so they leave out any entropy that crowding takes. Estimated vibrations come from a rule of ours, which turns a gas's rigid motions into soft vibrations and is fitted to calculated ones, so their prefactors are only typical ones. On 919 calculated states, most of them outside that fit, it misses the free energy's thermal part by 12% on average (about 13-fold in a rate at 280 °C), and by far more with bulky ligands, so it's shifted to match a like calculated state where there is one. Every site is taken to cover 0.2 nm², to match the calculated one, to ignore its neighbours and to trap each molecule that strikes it while it's empty. Desorption follows from that by detailed balance. “At once” marks a constant over kT/h, about 10¹³ s⁻¹, where this theory fails and no spread is given. A reaction's rate is how fast an unreacted site is converted for good, if that were its only reaction. A product can fall back until its by-product leaves, or until a further step uses it up, which is assumed to take a second. Only the time that a site spends unreacted is counted, so a rate can exceed that step's. A reaction with no barrier, whose product lies below the bound molecule, is taken straight from the gas, with no wait as that molecule, so its rate is an upper limit. A layer's group that leaves as a molecule counts as lost only once it's in the gas. An H atom that splits off an arriving molecule on a metal is assumed not to return. The rate includes the wait for a molecule, so it can't exceed the collisions, and methods that all reach that limit may still differ on the barrier. Tunnelling, other conformers and a weakly bound molecule's free gliding are left out, so the spread isn't the whole error. These are single steps on an ideal face, and not rates of growth.", "celsius": [250, 400, 550], "pressures_Pa": {"precursor": 10, "inhibitor": 100, "co-reactant": 100}}, "surfaces": {"Mo(110)": {"is": "bare Mo(110)", "work_function_eV": {"r²SCAN+rVV10": 4.74}}, "SiO₂": {"is": "amorphous SiO₂ with 4.1 OH per nm²", "note": "This is one patch of 1.5 nm² of one glass, whose sites differ from each other and from other patches'. It has strained small rings, and hollows about 5 Å deep.", "slab's_band_edges_from_the_vacuum_eV": {"r²SCAN+rVV10": {"highest_filled": -8.15, "lowest_empty": -1.93}, "HSE06-D3(BJ)": {"highest_filled": -9.09, "lowest_empty": -1.75}}}}, "precursor_on_the_clean_surfaces": {"Mo(110)": {"cell": "1.12 nm², 64 atoms before the gas, 3×3 k-points and 510 eV", "doubts": ["Some of these results are doubtful; see the notes after them."], "whole_molecule": {"held_by": "4 bonds between its Mo and the face's Mo and 8 bonds between its Cl and the face's Mo", "shortest_distances_Å": {"its Mo to the face's Mo": 2.58, "its Cl to the face's Mo": 2.41}, "its_most_stretched_bond": "Mo–Cl, by 16%", "bader_charge_of_the_bound_molecule_e": -1.8, "binding_energy_eV": {"r²SCAN+rVV10": -6.78, "rev-vdW-DF2": -6.31, "optB88-vdW": -6.23, "spread": "0.55 eV (8%)"}, "vibrations": "calculated", "desorption": {"log10_prefactor_per_second_at_400_C": 17.4, "log10_rate_constant_per_second": {"r²SCAN+rVV10": [-46.6, -32.3, -23.3], "rev-vdW-DF2": [-42.0, -28.8, -20.4], "optB88-vdW": [-41.3, -28.2, -19.9], "spread": [5.3, 4.1, 3.4]}}}, "fastest_reaction_by_r²SCAN+rVV10_at_400_C": {"equation": "MoCl₅ → MoCl₄* + Cl*", "doubts": ["Some of these results are doubtful; see the notes after them."], "sort": "scission of its Mo–Cl bond", "bader_charge_of_the_gas's_atoms_at_its_end_e": -2.19, "reaction_energy_eV": {"r²SCAN+rVV10": -7.56, "rev-vdW-DF2": -6.98, "optB88-vdW": -6.85, "spread": "0.71 eV (9%)"}, "vibrations": "calculated", "notes_on_the_results": {"doubts": ["No barrier was found on the path to its product, so its rate is an upper limit."]}}, "notes_on_the_results": {"doubts": ["The search for poses also met a reacted state (MoCl₅ → MoCl₃* + Cl* + Cl*) at about -7.7 eV in r²SCAN+rVV10, below the bound molecule and every product on the surface that is given. No path to it is given, so the molecule may be held more firmly than these values and rates suggest."]}}, "SiO₂": {"cell": "1.45 nm², 101 atoms before the gas, 1×1 k-points and 540 eV", "whole_molecule": {"held_by": "1 bond between its Mo and the face's O and 1 hydrogen bond between its Cl and the face's H", "shortest_distances_Å": {"its Mo to the face's O": 2.28, "its Cl to the face's H": 2.11}, "bader_charge_of_the_bound_molecule_e": -0.04, "binding_energy_eV": {"r²SCAN+rVV10": -1.08, "rev-vdW-DF2": -0.9, "optB88-vdW": -1.18, "HSE06-D3(BJ)": -1.15, "spread": "0.28 eV (26%)"}, "vibrations": "calculated", "desorption": {"log10_prefactor_per_second_at_400_C": 17.6, "log10_rate_constant_per_second": {"r²SCAN+rVV10": [8.3, 10.4, 11.7], "rev-vdW-DF2": [10.0, 11.7, 12.8], "optB88-vdW": [7.4, 9.7, 11.1], "HSE06-D3(BJ)": [7.6, 9.9, 11.3], "spread": [2.6, 2.0, 1.7]}}}, "fastest_reaction_by_r²SCAN+rVV10_at_400_C": {"equation": "O–H* + MoCl₅ → O–MoCl₄* + HCl", "doubts": ["Some of these results are doubtful; see the notes after them."], "sort": "exchange of its Cl with the face's O–H", "lengths_at_its_top_Å": {"O–H, parting": 1.83, "H–Cl, forming": 1.31, "Mo–O, forming": 1.96}, "reaction_energy_with_the_by_product_in_the_gas_eV": {"r²SCAN+rVV10": -0.2, "rev-vdW-DF2": -0.15, "optB88-vdW": -0.4, "HSE06-D3(BJ)": -0.35, "spread": "0.25 eV (125%)"}, "the_same_with_the_product_settled_to_a_lower_form_which_the_rates_do_not_use_eV": {"r²SCAN+rVV10": -0.67, "rev-vdW-DF2": -0.5, "optB88-vdW": -0.65, "HSE06-D3(BJ)": -0.72, "spread": "0.22 eV (33%)"}, "desorption_barrier_of_the_by_product_eV": {"r²SCAN+rVV10": 0.34, "rev-vdW-DF2": 0.31, "optB88-vdW": 0.4, "HSE06-D3(BJ)": 0.37, "spread": "0.09 eV (26%)"}, "vibrations": "calculated", "log10_prefactor_per_second_at_400_C": 13.3, "notes_on_the_results": {"doubts": ["Another proposed path, which might be lower, came to nothing in DFT."]}}, "other_reactions": [{"equation": "MoCl₅ → MoCl₄* + Cl*", "no_result": "DFT followed it, but its top, its product or its rate was unsound, so its values are left out. As calculated it wasn't clearly faster than those that are given, though it might be."}]}}, "inhibitor_on_the_clean_surfaces": {"Mo(110)": {"cell": "1.12 nm², 64 atoms before the gas, 3×3 k-points and 540 eV", "whole_molecule": {"held_by": "2 bonds between its O and the face's Mo", "shortest_distances_Å": {"its O to the face's Mo": 2.25}, "its_most_stretched_bond": "P–O, by 4%", "bader_charge_of_the_bound_molecule_e": -0.18, "binding_energy_eV": {"r²SCAN+rVV10": -2.02, "rev-vdW-DF2": -1.75, "optB88-vdW": -1.84, "spread": "0.27 eV (13%)"}, "vibrations": "calculated", "desorption": {"log10_prefactor_per_second_at_400_C": 18.7, "log10_rate_constant_per_second": {"r²SCAN+rVV10": [-0.3, 3.9, 6.6], "rev-vdW-DF2": [2.2, 5.9, 8.2], "optB88-vdW": [1.3, 5.2, 7.7], "spread": [2.5, 2.0, 1.6]}}}, "fastest_reaction_by_r²SCAN+rVV10_at_400_C": {"equation": "BuPO₃H₂ → O₂P(OH)Bu* + H*, by O–H scission", "doubts": ["Some of these results are doubtful; see the notes after them."], "sort": "scission of its O–H bond", "lengths_at_its_top_Å": {"O–H, parting": 1.22}, "bader_charge_of_the_gas's_atoms_at_its_end_e": -1.27, "reaction_energy_eV": {"r²SCAN+rVV10": -3.9, "rev-vdW-DF2": -3.47, "optB88-vdW": -3.57, "spread": "0.43 eV (11%)"}, "vibrations": "calculated", "log10_prefactor_per_second_at_400_C": 12.9, "notes_on_the_results": {"doubts": ["Its reaction energy is that of a lower form of the product, to which no way was calculated."]}}, "other_reactions": [{"equation": "BuPO₃H₂ → C₄H₁₀O₃P* + H*, by C–H scission", "doubts": ["Some of these results are doubtful; see the notes after them."], "r²SCAN+rVV10": {"reaction_energy_eV": -2.58}, "notes_on_the_results": {"doubts": ["Its reaction energy is that of a lower form of the product, to which no way was calculated."]}}, {"equation": "BuPO₃H₂ → PC₄H₁₁O₂* + O*", "doubts": ["Some of these results are doubtful; see the notes after them."], "r²SCAN+rVV10": {"reaction_energy_eV": -3.51}, "notes_on_the_results": {"doubts": ["Its reaction energy is that of a lower form of the product, to which no way was calculated."]}}]}, "SiO₂": {"cell": "1.45 nm², 101 atoms before the gas, 1×1 k-points and 540 eV", "whole_molecule": {"held_by": "2 hydrogen bonds between its O and the face's H and 2 hydrogen bonds between its H and the face's O", "shortest_distances_Å": {"its O to the face's H": 1.61, "its H to the face's O": 1.77}, "bader_charge_of_the_bound_molecule_e": 0.02, "binding_energy_eV": {"r²SCAN+rVV10": -1.62, "rev-vdW-DF2": -1.52, "optB88-vdW": -1.73, "HSE06-D3(BJ)": -1.7, "ωB97M-V": -1.57, "spread": "0.21 eV (13%)"}, "vibrations": "calculated", "desorption": {"log10_prefactor_per_second_at_400_C": 20.5, "log10_rate_constant_per_second": {"r²SCAN+rVV10": [5.8, 9.1, 11.2], "rev-vdW-DF2": [6.8, 9.9, 11.8], "optB88-vdW": [4.8, 8.3, 10.5], "HSE06-D3(BJ)": [5.0, 8.5, 10.7], "ωB97M-V": [6.3, 9.5, 11.5], "spread": [2.0, 1.6, 1.3]}}}, "fastest_reaction_by_r²SCAN+rVV10_at_400_C": {"equation": "OH* + BuPO₃H₂ → O₂P(OH)Bu* + H₂O", "sort": "condensation of its O–H with the face's O–H group", "lengths_at_its_top_Å": {"O–H, parting": 1.57, "Si–O, parting": 2.0, "H–O, forming": 1.0, "Si–O, forming": 1.71}, "reaction_energy_with_the_by_product_in_the_gas_eV": {"r²SCAN+rVV10": -0.85, "rev-vdW-DF2": -0.8, "optB88-vdW": -0.96, "HSE06-D3(BJ)": -0.97, "ωB97M-V": -0.88, "spread": "0.17 eV (20%)"}, "the_same_with_the_product_settled_to_a_lower_form_which_the_rates_do_not_use_eV": {"r²SCAN+rVV10": -1.06, "rev-vdW-DF2": -1.01, "optB88-vdW": -1.19, "HSE06-D3(BJ)": -1.18, "ωB97M-V": -1.04, "spread": "0.18 eV (17%)"}, "desorption_barrier_of_the_by_product_eV": {"r²SCAN+rVV10": 0.46, "rev-vdW-DF2": 0.36, "optB88-vdW": 0.41, "HSE06-D3(BJ)": 0.38, "ωB97M-V": 0.41, "spread": "0.10 eV (22%)"}, "vibrations": "calculated", "log10_prefactor_per_second_at_400_C": 12.1}, "other_reactions": [{"equation": "BuPO₃H₂ → O₂P(OH)Bu* + H*, by O–H scission, opening one of the face's Si–O bonds", "doubts": ["Some of these results are doubtful; see the notes after them."], "r²SCAN+rVV10": {"reaction_energy_eV": -1.45}, "notes_on_the_results": {"doubts": ["At 400 °C its product mostly falls back.", "Its top has no imaginary vibration among the atoms that were moved, so it's very flat, or needs more of the face to move.", "Its reaction energy is that of a lower form of the product, to which no way was calculated."]}}]}}, "inhibitor_layers": {"Mo(110)": {"form": "a layer of PC₄H₁₀O₃ from BuPO₃H₂, held by O–Mo bonds (BuPO₃H₂ → PC₄H₁₀O₃* + ½ H₂)", "doubts": ["Some of these results are doubtful; see the notes after them."], "height_Å": 8.9, "bonds_to_the_face": {"O–Mo": {"for_each_molecule": 2.8, "mean_Å": 2.26}}, "share_of_the_face_hidden_from_above": 1.0, "widest_opening_from_above_Å": 0.0, "widest_opening_with_one_missing_Å": 0.2, "energy_of_adding_the_first_eV": {"r²SCAN+rVV10": -3.11, "rev-vdW-DF2": -2.81, "optB88-vdW": -2.94, "spread": "0.30 eV (10%)"}, "loss_by_heat": {"equation": "2 PC₄H₁₀O₃* → PC₄H₁₀O₂* + PC₄H₉O₃* + HO*", "doubts": ["An acid's layer on a metal may also decompose by C–H scission, which wasn't searched, and so may go far sooner than this.", "Some of these results are doubtful; see the notes after them."], "reaction_energy_eV": {"r²SCAN+rVV10": 0.24, "rev-vdW-DF2": 0.19, "optB88-vdW": 0.3, "spread": "0.11 eV (46%)"}, "vibrations": "calculated and estimated", "notes_on_the_results": {"doubts": ["By r²SCAN+rVV10 at 400 °C its product mostly falls back, so its rate of crossing is an upper limit on its decomposing by this path.", "In 2 PC₄H₁₀O₃* → PC₄H₁₀O₂* + PC₄H₉O₃* + HO* nothing was followed to the gas. Its products lie where the path ended, which may be far above their lowest places. So the molecule may decompose nearly as fast as it crosses that top.", "No result was reached for P–C scission, which might be fast."]}}, "loss_by_H₂": {"equation": "C₄H₁₀O₃P* + H₂ → BuPO₃H₂ + H*", "doubts": ["Some of these results are doubtful; see the notes after them."], "vibrations": "calculated", "notes_on_the_results": {"doubts": ["Another proposed path, which might be lower, came to nothing in DFT.", "A stretch of its way has no located saddle, and a higher one may lie there.", "This is of H₂'s binding. No bound state of the whole molecule was found.", "The layer is crowded, in that its weakest molecule gains 1.9 eV less than a lone one in r²SCAN+rVV10. Any one molecule's loss can relieve that, so a fast loss may only thin the layer."]}}, "notes_on_the_results": {"doubts": ["The program warned of the cell with 10 molecules (density in vacuum)."]}}, "SiO₂": {"form": "a layer of PC₄H₁₀O₃ from BuPO₃H₂, held by O–Si bonds, in place of some of the face's OH (BuPO₃H₂ + OH* → PC₄H₁₀O₃* + H₂O)", "molecules_in_the_cell": 5, "molecules_per_nm2": 3.4, "height_Å": 6.0, "bonds_to_the_face": {"O–Si": {"for_each_molecule": 1.0, "mean_Å": 1.62}}, "hydrogen_bonds": {"the face's O–H to its O": {"for_each_molecule": 0.2, "mean_Å": 1.59}, "its O–H to the face's O": {"for_each_molecule": 0.2, "mean_Å": 1.89}}, "share_of_the_face_hidden_from_above": 0.88, "widest_opening_from_above_Å": 2.2, "widest_opening_with_one_missing_Å": 2.9, "face's_protons_left_in_the_cell": {"O–H": 1}, "energy_of_adding_the_first_eV": {"r²SCAN+rVV10": -1.03, "rev-vdW-DF2": -1.0, "optB88-vdW": -1.17, "HSE06-D3(BJ)": -1.16, "ωB97M-V": -1.01, "spread": "0.17 eV (17%)"}, "loss_by_heat": {"equation": "C₄H₁₀O₃P* + H* → BuPO₃H₂", "doubts": ["Some of these results are doubtful; see the notes after them."], "note": "In r²SCAN+rVV10 its top is crossed far faster than this, and the rate is set by the escape of what leaves.", "reaction_energy_with_the_by_product_in_the_gas_eV": {"r²SCAN+rVV10": 3.76, "rev-vdW-DF2": 3.46, "optB88-vdW": 3.73, "HSE06-D3(BJ)": 3.72, "ωB97M-V": 3.72, "spread": "0.30 eV (8%)"}, "vibrations": "calculated", "notes_on_the_results": {"doubts": ["The layer is crowded, in that its weakest molecule gains 0.4 eV less than a lone one in r²SCAN+rVV10. Any one molecule's loss can relieve that, so a fast loss may only thin the layer.", "At the end of the path of C₄H₁₀O₃P* + H* → BuPO₃H₂, what should leave has given a proton away, and is still bonded to the face's Si. So that state isn't the equation's products, and no energy is given for those on the surface."]}}, "loss_by_H₂": {"equation": "C₄H₁₀O₃P* + H₂ → BuPO₃H₂ + H*", "doubts": ["Some of these results are doubtful; see the notes after them."], "vibrations": "calculated", "notes_on_the_results": {"doubts": ["The layer is crowded, in that its weakest molecule gains 0.4 eV less than a lone one in r²SCAN+rVV10. Any one molecule's loss can relieve that, so a fast loss may only thin the layer."]}}}}, "precursor_on_a_full_layer": {"Mo(110)": {"note": "These take the layer as given, though r²SCAN+rVV10 doesn't show it to stay at 400 or 550 °C.", "cell": "1.54 nm², with 250 atoms in the slab and its layer, 2×2 k-points and a cutoff of 540 eV", "doubts": ["Some of these results are doubtful; see the notes after them."], "whole_molecule": {"held_by": "the charge that it has traded with the surface, with no bond or hydrogen bond, going by distances", "shortest_distances_Å": {"its Mo to an inhibitor's H": 2.77}, "height_of_its_Mo_above_the_undisturbed_layer's_highest_heavy_atom_Å": 2.9, "bader_charge_of_the_bound_molecule_e": -0.68, "binding_energy_eV": {"r²SCAN+rVV10": -1.65, "rev-vdW-DF2": -1.32, "optB88-vdW": -1.53, "spread": "0.33 eV (20%)"}, "vibrations": "estimated", "desorption": {"log10_prefactor_per_second_at_400_C": 16.8, "log10_rate_constant_per_second": {"r²SCAN+rVV10": [2.3, 5.6, 7.6], "rev-vdW-DF2": [5.5, 8.1, 9.6], "optB88-vdW": [3.5, 6.5, 8.4], "spread": [3.2, 2.5, 2.0]}}}, "notes_on_the_results": {"doubts": ["The bound precursor is partly or wholly an ion, with no bond to the face or the layer. Such ions repel, so this binding holds only for about one to a cell, and doesn't show that they would fill the sites. No hybrid checked that transfer of charge, which semilocal functionals tend to overstate."]}}, "SiO₂": {"cell": "1.45 nm², with 181 atoms in the slab and its layer, 1×1 k-points and a cutoff of 540 eV", "doubts": ["Some of these results are doubtful; see the notes after them."], "not_searched": ["The clean face's reaction MoCl₅ → MoCl₄* + Cl* wasn't searched here."], "whole_molecule": {"held_by": "no bond or hydrogen bond, going by distances", "shortest_distances_Å": {"its Mo to an inhibitor's O": 3.42}, "height_of_its_Mo_above_the_undisturbed_layer's_highest_heavy_atom_Å": -1.8, "bader_charge_of_the_bound_molecule_e": 0.01, "binding_energy_eV": {"r²SCAN+rVV10": -0.8, "rev-vdW-DF2": -0.63, "optB88-vdW": -0.97, "HSE06-D3(BJ)": -0.9, "spread": "0.34 eV (42%)"}, "vibrations": "estimated", "desorption": {"log10_prefactor_per_second_at_400_C": 16.5, "log10_rate_constant_per_second": {"r²SCAN+rVV10": [11.3, 12.5, 13.2], "rev-vdW-DF2": [12.9, "at once", "at once"], "optB88-vdW": [9.7, 11.2, 12.2], "HSE06-D3(BJ)": [10.3, 11.7, 12.6], "spread": [3.2, null, null]}}}, "fastest_reaction_by_r²SCAN+rVV10_at_400_C": {"equation": "[C₄H₉O₃P]H* + MoCl₅ → [C₄H₉O₃P]MoCl₄* + HCl, where the inhibitor's group is in square brackets", "doubts": ["Some of these results are doubtful; see the notes after them."], "sort": "an attack at the inhibitor's own O–H", "lengths_at_its_top_Å": {"O–H, parting": 1.31, "H–Cl, forming": 1.49, "Mo–O, forming": 2.1}, "reaction_energy_with_the_by_product_in_the_gas_eV": {"r²SCAN+rVV10": 0.03, "rev-vdW-DF2": 0.1, "optB88-vdW": -0.19, "HSE06-D3(BJ)": -0.1, "spread": "0.29 eV"}, "desorption_barrier_of_the_by_product_eV": {"r²SCAN+rVV10": 0.67, "rev-vdW-DF2": 0.6, "optB88-vdW": 0.7, "HSE06-D3(BJ)": 0.67, "spread": "0.10 eV (15%)"}, "vibrations": "calculated and estimated", "log10_prefactor_per_second_at_400_C": 12.2, "notes_on_the_results": {"doubts": ["Its saddle wasn't followed down to the reactants and the products.", "Its product's acid group has another O that could also bond to the Mo. That chelate wasn't searched for, and may be lower."]}}, "notes_on_the_results": {"doubts": ["D3's coefficients for Mo switch near these structures, by a step of about 0.10 eV for each such atom, so HSE06-D3(BJ)'s values are less sure."]}}}, "precursor_on_a_layer_with_one_molecule_missing": {"Mo(110)": {"note": "These take the layer as given, though r²SCAN+rVV10 doesn't show it to stay at 400 or 550 °C.", "cell": "1.54 nm², with 232 atoms in the slab and its layer, 2×2 k-points and a cutoff of 540 eV", "doubts": ["Some of these results are doubtful; see the notes after them."], "whole_molecule": {"held_by": "the charge that it has traded with the surface, with no bond or hydrogen bond, going by distances", "shortest_distances_Å": {"its Cl to an inhibitor's H": 2.63}, "height_of_its_Mo_above_the_undisturbed_layer's_highest_heavy_atom_Å": 1.6, "bader_charge_of_the_bound_molecule_e": -0.83, "binding_energy_eV": {"r²SCAN+rVV10": -2.31, "rev-vdW-DF2": -1.84, "optB88-vdW": -2.13, "spread": "0.47 eV (20%)"}, "vibrations": "estimated", "desorption": {"log10_prefactor_per_second_at_400_C": 16.8, "log10_rate_constant_per_second": {"r²SCAN+rVV10": [-4.1, 0.6, 3.6], "rev-vdW-DF2": [0.5, 4.2, 6.5], "optB88-vdW": [-2.3, 2.0, 4.7], "spread": [3.6, 2.9]}}}, "fastest_reaction_by_r²SCAN+rVV10_at_400_C": {"equation": "MoCl₅ → MoCl₄* + Cl*", "doubts": ["Some of these results are doubtful; see the notes after them."], "sort": "scission of its Mo–Cl bond", "lengths_at_its_top_Å": {"Mo–Cl, parting": 4.19}, "reaction_energy_eV": {"r²SCAN+rVV10": -2.17, "rev-vdW-DF2": -1.47, "optB88-vdW": -1.76, "spread": "0.70 eV (32%)"}, "vibrations": "from the clean face and estimated", "log10_prefactor_per_second_at_400_C": 12.0, "notes_on_the_results": {"doubts": ["By r²SCAN+rVV10 at 400 °C its product mostly falls back, so its rate rests on the assumed further step, and would be higher if that is quicker, as when its parts move apart on the metal or one of them desorbs.", "Its saddle wasn't followed down to the reactants and the products.", "Its product has a MoCl₄ with no bond to the face or the layer. Whether that would stay wasn't calculated.", "The search met a form of the layer that lies 0.32 eV below the one that it was given, and its energies count from that.", "The search moved inhibitors by up to 2.1 Å across the face, and the energies include that. No barrier to those moves was calculated, so the layer may block more than this shows."]}}, "note_on_the_rates": "They take the molecule to wait as the bound ion, whose coverage isn't known. An empty site's rate, which is an upper limit, has a log10 of 1.2 at 400 °C in r²SCAN+rVV10.", "notes_on_the_results": {"doubts": ["The bound precursor is partly or wholly an ion, with no bond to the face or the layer. Such ions repel, so this binding holds only for about one to a cell, and doesn't show that they would fill the sites. No hybrid checked that transfer of charge, which semilocal functionals tend to overstate.", "The search met a form of the layer that lies 0.32 eV below the one that it was given, and its energies count from that."]}}, "SiO₂": {"cell": "1.45 nm², with 165 atoms in the slab and its layer, 1×1 k-points and a cutoff of 540 eV", "not_searched": ["The clean face's reaction MoCl₅ → MoCl₄* + Cl* wasn't searched here."], "whole_molecule": {"held_by": "bonding of its Mo to an inhibitor's O and hydrogen bonding of its Cl to the face's H", "shortest_distances_Å": {"its Cl to the face's H": 2.18, "its Mo to an inhibitor's O": 2.05}, "height_of_its_Mo_above_the_undisturbed_layer's_highest_heavy_atom_Å": -3.0, "bader_charge_of_the_bound_molecule_e": -0.15, "binding_energy_eV": {"r²SCAN+rVV10": -1.66, "rev-vdW-DF2": -1.53, "optB88-vdW": -1.87, "HSE06-D3(BJ)": -1.83, "spread": "0.34 eV (20%)"}, "vibrations": "estimated", "desorption": {"log10_prefactor_per_second_at_400_C": 17.6, "log10_rate_constant_per_second": {"r²SCAN+rVV10": [2.2, 5.6, 7.8], "rev-vdW-DF2": [3.4, 6.6, 8.6], "optB88-vdW": [0.1, 4.0, 6.5], "HSE06-D3(BJ)": [0.5, 4.3, 6.7], "spread": [3.3, 2.6, 2.1]}}}, "fastest_reaction_by_r²SCAN+rVV10_at_400_C": {"equation": "[C₄H₉O₃P]H* + MoCl₅ → [C₄H₉O₃P]MoCl₄* + HCl, where the inhibitor's group is in square brackets", "doubts": ["Some of these results are doubtful; see the notes after them."], "sort": "an attack at the inhibitor's own O–H, with the precursor bonding to that group's free O", "reaction_energy_with_the_by_product_in_the_gas_eV": {"r²SCAN+rVV10": 0.0, "rev-vdW-DF2": 0.0, "optB88-vdW": -0.33, "HSE06-D3(BJ)": -0.2, "spread": "0.33 eV"}, "vibrations": "estimated", "notes_on_the_results": {"doubts": ["Its energy rises all the way to its products, with no transition state.", "Its product's acid group has another O that could also bond to the Mo. That chelate wasn't searched for, and may be lower.", "In the learned potential its products didn't keep the equation's bonds while they lay together on the surface, so only their energy apart is given."]}}}}, "comparison": {"about": "These are calculated steps on ideal slabs, and no forecast of whether or where a film grows, even where the methods agree. A rule that we built on such steps called 22 of 50 published cases of selective deposition rightly (44%), where always saying “no selectivity” gets 25. What follows comes from the same states as the rates above. The precursor's uptake is how often an empty site gains it for at least a second. Where the bound molecule stays that long, every collision is assumed to count, less any that a calculated saddle before that state turns back. Otherwise it's the collisions times the chance of its likeliest reaction that leaves its central atom there. It has a range where a product can fall back or carry that atom off, or where the whole molecule, if it ignored its neighbours, would fill most sites but leaves within a second, as the further step that uses that state up takes a second or no time. Where r²SCAN+rVV10 has a by-product leave within that second, its calculated exit is the further step, and gives no range. By our own criterion the inhibitor stays where a lone molecule takes the layer's form within 100 s at 100 Pa, and then can't return to the gas within a second. A form that loses an H to a metal, or an acidic one to a bare metallic nitride's N or a metal's adsorbed O (whose hop to the metal is assumed), stays instead unless it's over 0.2 eV uphill in free energy, with that H adsorbed or gone as H₂ at 0.1 Pa, and always where we lack the H's energy. The layer is then taken to be complete, unless heat removes one of its molecules, or takes one over the top of a scission on a metal (other than a β hydrogen's), within a second, which may only thin it, and the precursor then has no rate. Nor has it where a form that wouldn't last crosses such a top, or loses one of two fragments other than H, sooner than it returns to the gas. Otherwise, where no form stays the surface is taken to be clean, though a few molecules may still break there, and where only another form does, whose layer wasn't calculated, the precursor has no rate. A layer is full by our own cut-off on what a further molecule gains, and a missing molecule's site is as it was before the inhibitor came. Further bonds, cross-links and reactions of a molecule's leftover ligands are left out, and only a few sorts of loss were searched. A form that has given off a by-product is assumed not to return, though on a hydroxylated oxide it might, by taking a neighbouring OH's proton.", "the_inhibitor's_fate": {"Mo(110)": {"note": "These leave out a possible way of decomposing, which wasn't searched.", "r²SCAN+rVV10": ["stays", "thins or decomposes", "thins or decomposes"], "rev-vdW-DF2": ["stays but may not fill its layer", "thins or decomposes", "thins or decomposes"], "optB88-vdW": ["stays", "thins or decomposes", "thins or decomposes"]}, "SiO₂": {"r²SCAN+rVV10": ["stays", "stays", "stays"], "rev-vdW-DF2": ["stays", "stays", "stays"], "optB88-vdW": ["stays", "stays", "stays"], "HSE06-D3(BJ)": ["stays", "stays", "stays"], "ωB97M-V": ["stays", "stays", "stays"]}}, "log10_of_the_precursor's_uptake_on_Mo(110)_over_that_on_SiO₂": {"without the inhibitor": {"r²SCAN+rVV10": [1.0, 1.8, 2.2], "rev-vdW-DF2": [2.0, 2.5, 2.8], "optB88-vdW": [0.0, 0.4, 1.0], "spread": [2.0, 2.1, 1.8]}}, "at_400_C": {"the inhibitor": "By r²SCAN+rVV10, on Mo(110) the inhibitor thins or decomposes, and on SiO₂ it stays. On Mo(110) heat breaks up a better-held molecule of the layer in very roughly 10^-2 s (2 PC₄H₁₀O₃* → PC₄H₁₀O₂* + PC₄H₉O₃* + HO*, +0.2 eV), though its fragments may rejoin. What that leaves can differ from the calculated gap.", "without the inhibitor": "By r²SCAN+rVV10, on Mo(110) the precursor binds by 6.8 eV and stays, and is assumed to be taken up at every collision, which is an upper limit, as any barrier on its way in is left out. On SiO₂ the precursor is taken up by reacting (O–H* + MoCl₅ → O–MoCl₄* + HCl), at about 10^2 s⁻¹. On SiO₂ that reaction may have an easier way than the one that is given, so the rate may be too low. Its calculated uptake is at least tenfold faster on Mo(110) by r²SCAN+rVV10 and rev-vdW-DF2, but within tenfold on the two by optB88-vdW. It's over 1 s⁻¹ on both by all 3 methods."}}, "run_times": {"about": "Measured hours of all the calculations that this pair draws on, most of which other records share. A card is a GPU.", "programs": ["dft", "dft", "PET-MAD-S 1.6.0", "dft-python", "simple-dftd3 1.7"], "r²SCAN+rVV10": {"core_hours": 2888.37, "card_hours": 0.6}, "rev-vdW-DF2": {"core_hours": 248.99}, "optB88-vdW": {"core_hours": 279.44}, "HSE06-D3(BJ)": {"core_hours": 3.9, "card_hours": 0.3}, "ωB97M-V": {"core_hours": 3.34, "card_hours": 0.28}, "searches, and other runs": {"core_hours": 1286.48, "card_hours": 0.29}}}